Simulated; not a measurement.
{"formula": "Sr4Cu2O7", "space_group": "P2_1/c", "property": "band gap", "method": {"name": "HSE06, without phonons or spin–orbit coupling, but for the values that name the coupling", "program": "dft", "known_error": "In our one test on a compound with trivalent Cu, Ag or Au, the mixed-valent AgO, HSE06's gap was a few tenths of an eV narrower than the measured one, though it often overstates other metals' gaps between d levels."}, "notes": ["If this gap lies between the filled and the empty d levels of Cu, HSE06 may overstate it, since in pyrite it sets such levels over 1 eV farther apart than GW does (Zhang and Jiang, 2021, Front. Chem. 9, 747972).", "HSE06's band edges were sought on its k-mesh, at points where the ground state's bands lie at or near their edges, and where its own levels pointed to a narrower gap. So a place that symmetry doesn't fix is usually taken from those bands, and is only rough.", "Coordinates of k are in the reciprocal axes of the conventional cell."], "values": {"band_gap_eV": 2.17, "gap_type": "indirect", "valence_top_at": "Γ", "conduction_bottom_at": "near k = (0.03, 0.37, −0.07)", "least_direct_gap_eV": 2.32, "least_direct_gap_at": "Γ", "band_gap_with_spin_orbit_eV": 2.16}, "structure": {"cell": {"a": 6.711, "b": 5.449, "c": 10.74, "beta": 113.7}, "sites": [["Sr", "4e", 0.2876, 0.2247, 0.2051], ["Sr", "4e", 0.2876, 0.7339, 0.4397], ["Cu", "4e", 0.0006, 0.2437, 0.3831], ["O", "2a", 0, 0, 0], ["O", "4e", 0.0007, 0.5066, 0.7749], ["O", "4e", 0.3081, 0.7277, 0.1892], ["O", "4e", 0.3092, 0.2361, 0.4646]], "relaxed_in": "r²SCAN", "starting_structure": "a calculated one from the Materials Project"}, "ground_state": {"method": "r²SCAN", "program": "dft", "energy_above_hull_meV_per_atom": 0, "band_gap_eV": 1.09, "magnetic_order": "none"}, "notes_on_the_results": {"notes": ["The gap with spin–orbit coupling is HSE06's, less the 0.01 eV that the coupling takes from the gap in r²SCAN on this structure.", "In hindsight, the test on AgO probably shows no error of HSE06's."]}, "run_times": {"this_property": ["HSE06 single point with band energies (26 atoms, 50 k-points, bands at 5 k-points): 77 s on 16 vCPUs (AMD EPYC).", "r²SCAN+SOC single point with band energies (26 atoms, 36 k-points, with a search for the band edges over many further k-points): 28 s on 16 vCPUs (AMD EPYC).", "Together these used 28 vCPU-minutes.", "Of these, the runs added for a study of the band edges with spin–orbit coupling (methods run: r²SCAN+SOC) used 7.5 vCPU-minutes.", "A calculation may also rest on runs that weren't added for it."]}}